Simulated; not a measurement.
{"formula": "LiB(OH)4", "space_group": "Pbca", "property": "phonon spectrum", "method": {"name": "harmonic phonons by finite displacements in r²SCAN", "program": "The DFT code for the forces and phonopy 4.13 for the interpolation, with our own scripts for the force constants and sums", "known_error": "In our tests of r²SCAN on insulators without moments, the highest optical frequency at Γ, without any longitudinal shift, was typically 1.3% from the measured one (91 crystals) and the entropy at 298 K 1.2% (62), with nine in ten within about 6 and 4%, but one soft polar mode was 30% too low."}, "notes": ["The force constants are from frozen waves at 8 distinct wavevectors, on a superlattice that is at least 15 Å across.", "The LO–TO splitting is from Born charges and ε∞ found by perturbation theory with r²SCAN.", "The optical frequencies at Γ are without the shift of the longitudinal modes.", "The sums over the modes are given whether or not the crystal survives to each temperature, and leave out anharmonicity and thermal expansion.", "An instability between the calculated wavevectors could be missed, as could a weak one to a uniform strain.", "The Debye temperature is that of a Debye spectrum with the same mean frequency, and can lie far from the usual one, which rests on the sound waves.", "The dispersion's lines are in the reciprocal axes of the conventional cell, and run from Γ up to the wave that doubles the primitive cell. A point with * is interpolated, which is least sure for the lowest branches, and can make a real mode imaginary. At ζ = 0 the longitudinal modes have their shift for that direction. Only the lowest and the highest modes are listed, and … stands for the rest.", "Wavevectors q are in the reciprocal axes of the conventional cell.", "The remaining notes are on the crystal's structure and ground state.", "The gap in r²SCAN is typically 20 to 30% too narrow, by our tests."], "structure": {"cell": {"a": 7.851, "b": 8.479, "c": 9.143}, "sites": [["Li", "8c", 0.1295, 0.1259, 0.1982], ["H", "8c", -0.0128, 0.6141, 0.7551], ["H", "8c", 0.0797, 0.2157, 0.9264], ["H", "8c", 0.1048, 0.5343, 0.0871], ["H", "8c", 0.139, 0.6077, 0.4658], ["B", "8c", 0.1716, 0.6622, 0.9076], ["O", "8c", 0.0667, 0.6921, 0.429], ["O", "8c", 0.0738, 0.5578, 0.8123], ["O", "8c", 0.162, 0.2079, 0.8455], ["O", "8c", 0.2085, 0.5797, 0.0458]], "relaxed_in": "r²SCAN", "starting_structure": "a measured one from the Crystallography Open Database"}, "values": {"has_imaginary_modes": false, "highest_frequency_cm-1": 3623, "optical_frequencies_at_gamma_cm-1": [71, 92, 96, 101, 106, 108, 114, 118, 120, 124, 125, 127, 138, 141, 148, 150, 152, 152, 158, 159, 160, 172, 174, 179, 188, 191, 196, 196, 198, 199, 212, 213, 215, 216, 216, 217, 229, 231, 233, 237, 246, 251, 256, 261, 264, 330, 335, 337, 338, 346, 348, 355, 356, 371, 375, 378, 379, 380, 380, 382, 385, 392, 402, 406, 406, 408, 414, 428, 428, 431, 434, 444, 455, 462, 467, 477, 477, 482, 484, 491, 496, 503, 503, 509, 515, 526, 527, 530, 533, 534, 534, 534, 538, 558, 565, 565, 565, 568, 573, 574, 577, 580, 583, 583, 585, 589, 590, 590, 593, 649, 659, 667, 669, 675, 678, 689, 694, 731, 733, 734, 739, 740, 745, 747, 749, 753, 762, 764, 766, 766, 766, 779, 781, 794, 800, 801, 801, 802, 808, 836, 846, 874, 881, 882, 897, 901, 906, 907, 910, 914, 914, 932, 939, 941, 944, 958, 958, 962, 962, 964, 965, 973, 979, 1000, 1004, 1011, 1017, 1017, 1020, 1030, 1036, 1052, 1054, 1170, 1171, 1200, 1207, 1207, 1212, 1221, 1225, 1248, 1251, 1256, 1267, 1267, 1267, 1269, 1282, 1285, 1289, 1291, 1292, 1296, 1316, 1329, 1337, 1343, 1351, 1352, 1357, 1365, 1374, 1374, 1379, 3298, 3300, 3300, 3302, 3309, 3309, 3312, 3322, 3365, 3373, 3376, 3389, 3395, 3398, 3398, 3403, 3478, 3479, 3486, 3488, 3497, 3503, 3511, 3537, 3597, 3598, 3602, 3602, 3609, 3612, 3618, 3620], "highest_longitudinal_frequency_at_gamma_cm-1": 3623, "frequencies_at_zone_boundary_cm-1": {"q = (0, 0, 1/2)": [57, 57, 81, 81, 87, 87, 96, 96, 111, 111, 123, 123, 125, 125, 128, 128, 137, 137, 141, 141, 154, 154, 163, 163, 179, 179, 187, 187, 192, 192, 192, 192, 205, 205, 207, 207, 218, 218, 223, 223, 240, 240, 242, 242, 257, 257, 265, 265, 335, 335, 336, 336, 352, 352, 364, 364, 367, 367, 369, 369, 383, 383, 383, 383, 397, 397, 410, 410, 424, 424, 424, 424, 441, 441, 453, 453, 456, 456, 461, 461, 493, 493, 502, 502, 505, 505, 507, 507, 525, 525, 531, 531, 534, 534, 539, 539, 554, 554, 570, 570, 574, 574, 578, 578, 584, 584, 587, 587, 588, 588, 590, 590, 654, 654, 675, 675, 675, 675, 688, 688, 728, 728, 732, 732, 751, 751, 751, 751, 761, 761, 764, 764, 769, 769, 776, 776, 801, 801, 809, 809, 817, 817, 818, 818, 888, 888, 891, 891, 898, 898, 910, 910, 927, 927, 934, 934, 947, 947, 953, 953, 955, 955, 969, 969, 989, 989, 998, 998, 1003, 1003, 1036, 1036, 1049, 1049, 1060, 1060, 1170, 1170, 1203, 1203, 1210, 1210, 1230, 1230, 1246, 1246, 1260, 1260, 1265, 1265, 1266, 1266, 1288, 1288, 1294, 1294, 1318, 1318, 1330, 1330, 1352, 1352, 1354, 1354, 1364, 1364, 1391, 1391, 3302, 3302, 3302, 3302, 3309, 3309, 3337, 3337, 3377, 3377, 3382, 3382, 3395, 3395, 3401, 3401, 3481, 3481, 3481, 3481, 3501, 3501, 3529, 3529, 3597, 3597, 3603, 3603, 3611, 3611, 3619, 3619], "q = (0, 1/2, 0)": [62, 62, 69, 69, 91, 91, 102, 102, 104, 104, 122, 122, 127, 127, 128, 128, 135, 135, 151, 151, 156, 156, 158, 158, 163, 163, 189, 189, 189, 189, 200, 200, 205, 205, 210, 210, 223, 223, 226, 226, 231, 231, 237, 237, 260, 260, 264, 264, 331, 331, 340, 340, 345, 345, 353, 353, 373, 373, 377, 377, 381, 381, 384, 384, 400, 400, 402, 402, 415, 415, 422, 422, 444, 444, 454, 454, 464, 464, 472, 472, 484, 484, 497, 497, 507, 507, 509, 509, 529, 529, 530, 530, 533, 533, 534, 534, 562, 562, 566, 566, 570, 570, 574, 574, 583, 583, 586, 586, 587, 587, 593, 593, 669, 669, 673, 673, 679, 679, 682, 682, 724, 724, 735, 735, 741, 741, 752, 752, 762, 762, 765, 765, 772, 772, 775, 775, 796, 796, 798, 798, 818, 818, 828, 828, 889, 889, 893, 893, 909, 909, 912, 912, 916, 916, 926, 926, 948, 948, 961, 961, 968, 968, 979, 979, 985, 985, 997, 997, 1024, 1024, 1029, 1029, 1038, 1038, 1047, 1047, 1191, 1191, 1191, 1191, 1209, 1209, 1213, 1213, 1250, 1250, 1257, 1257, 1276, 1276, 1285, 1285, 1291, 1291, 1297, 1297, 1308, 1308, 1328, 1328, 1338, 1338, 1361, 1361, 1371, 1371, 1379, 1379, 3300, 3300, 3300, 3300, 3315, 3315, 3315, 3315, 3369, 3369, 3383, 3383, 3393, 3393, 3403, 3403, 3479, 3479, 3486, 3486, 3505, 3505, 3518, 3518, 3604, 3604, 3606, 3606, 3612, 3612, 3620, 3620], "q = (1/2, 0, 0)": [64, 64, 79, 79, 96, 96, 108, 108, 112, 112, 116, 116, 126, 126, 133, 133, 133, 133, 138, 138, 139, 139, 163, 163, 165, 165, 184, 184, 194, 194, 195, 195, 202, 202, 204, 204, 217, 217, 226, 226, 237, 237, 248, 248, 258, 258, 261, 261, 341, 341, 349, 349, 351, 351, 358, 358, 360, 360, 368, 368, 374, 374, 388, 388, 403, 403, 407, 407, 419, 419, 428, 428, 433, 433, 461, 461, 463, 463, 464, 464, 487, 487, 496, 496, 504, 504, 512, 512, 522, 522, 528, 528, 537, 537, 540, 540, 562, 562, 565, 565, 571, 571, 573, 573, 579, 579, 585, 585, 587, 587, 595, 595, 655, 655, 664, 664, 688, 688, 689, 689, 729, 729, 732, 732, 745, 745, 751, 751, 765, 765, 765, 765, 773, 773, 780, 780, 791, 791, 799, 799, 802, 802, 844, 844, 881, 881, 894, 894, 906, 906, 913, 913, 920, 920, 934, 934, 948, 948, 956, 956, 971, 971, 971, 971, 976, 976, 994, 994, 1000, 1000, 1031, 1031, 1040, 1040, 1049, 1049, 1182, 1182, 1183, 1183, 1227, 1227, 1229, 1229, 1255, 1255, 1263, 1263, 1271, 1271, 1275, 1275, 1290, 1290, 1296, 1296, 1318, 1318, 1332, 1332, 1353, 1353, 1355, 1355, 1365, 1365, 1370, 1370, 3299, 3299, 3302, 3302, 3309, 3309, 3315, 3315, 3382, 3382, 3382, 3382, 3400, 3400, 3407, 3407, 3482, 3482, 3483, 3483, 3508, 3508, 3542, 3542, 3599, 3599, 3599, 3599, 3614, 3614, 3618, 3618], "q = (0, 1/2, 1/2)": [80, 80, 80, 80, 102, 102, 102, 102, 107, 107, 107, 107, 129, 129, 129, 129, 139, 139, 139, 139, 159, 159, 159, 159, 170, 170, 170, 170, 192, 192, 192, 192, 209, 209, 209, 209, 216, 216, 216, 216, 241, 241, 241, 241, 265, 265, 265, 265, 337, 337, 337, 337, 354, 354, 354, 354, 368, 368, 368, 368, 382, 382, 382, 382, 407, 407, 407, 407, 418, 418, 418, 418, 454, 454, 454, 454, 458, 458, 458, 458, 496, 496, 496, 496, 503, 503, 503, 503, 529, 529, 529, 529, 535, 535, 535, 535, 561, 561, 561, 561, 578, 578, 578, 578, 583, 583, 583, 583, 589, 589, 589, 589, 671, 671, 671, 671, 680, 680, 680, 680, 728, 728, 728, 728, 747, 747, 747, 747, 766, 766, 766, 766, 769, 769, 769, 769, 802, 802, 802, 802, 823, 823, 823, 823, 896, 896, 896, 896, 901, 901, 901, 901, 929, 929, 929, 929, 950, 950, 950, 950, 968, 968, 968, 968, 994, 994, 994, 994, 1016, 1016, 1016, 1016, 1055, 1055, 1055, 1055, 1192, 1192, 1192, 1192, 1211, 1211, 1211, 1211, 1255, 1255, 1255, 1255, 1269, 1269, 1269, 1269, 1298, 1298, 1298, 1298, 1318, 1318, 1318, 1318, 1350, 1350, 1350, 1350, 1377, 1377, 1377, 1377, 3303, 3303, 3303, 3303, 3317, 3317, 3317, 3317, 3378, 3378, 3378, 3378, 3397, 3397, 3397, 3397, 3481, 3481, 3481, 3481, 3512, 3512, 3512, 3512, 3605, 3605, 3605, 3605, 3614, 3614, 3614, 3614], "q = (1/2, 0, 1/2)": [80, 80, 80, 80, 92, 92, 92, 92, 110, 110, 110, 110, 120, 120, 120, 120, 137, 137, 137, 137, 156, 156, 156, 156, 179, 179, 179, 179, 189, 189, 189, 189, 211, 211, 211, 211, 231, 231, 231, 231, 240, 240, 240, 240, 252, 252, 252, 252, 343, 343, 343, 343, 354, 354, 354, 354, 364, 364, 364, 364, 374, 374, 374, 374, 408, 408, 408, 408, 425, 425, 425, 425, 446, 446, 446, 446, 464, 464, 464, 464, 496, 496, 496, 496, 505, 505, 505, 505, 527, 527, 527, 527, 540, 540, 540, 540, 564, 564, 564, 564, 573, 573, 573, 573, 582, 582, 582, 582, 590, 590, 590, 590, 663, 663, 663, 663, 687, 687, 687, 687, 728, 728, 728, 728, 747, 747, 747, 747, 766, 766, 766, 766, 773, 773, 773, 773, 799, 799, 799, 799, 819, 819, 819, 819, 894, 894, 894, 894, 907, 907, 907, 907, 934, 934, 934, 934, 948, 948, 948, 948, 957, 957, 957, 957, 988, 988, 988, 988, 1024, 1024, 1024, 1024, 1045, 1045, 1045, 1045, 1182, 1182, 1182, 1182, 1228, 1228, 1228, 1228, 1262, 1262, 1262, 1262, 1265, 1265, 1265, 1265, 1296, 1296, 1296, 1296, 1318, 1318, 1318, 1318, 1358, 1358, 1358, 1358, 1368, 1368, 1368, 1368, 3302, 3302, 3302, 3302, 3312, 3312, 3312, 3312, 3383, 3383, 3383, 3383, 3402, 3402, 3402, 3402, 3482, 3482, 3482, 3482, 3521, 3521, 3521, 3521, 3599, 3599, 3599, 3599, 3616, 3616, 3616, 3616], "q = (1/2, 1/2, 1/2)": [84, 84, 84, 84, 96, 96, 96, 96, 109, 109, 109, 109, 129, 129, 129, 129, 137, 137, 137, 137, 152, 152, 152, 152, 178, 178, 178, 178, 182, 182, 182, 182, 211, 211, 211, 211, 231, 231, 231, 231, 247, 247, 247, 247, 248, 248, 248, 248, 343, 343, 343, 343, 350, 350, 350, 350, 368, 368, 368, 368, 370, 370, 370, 370, 416, 416, 416, 416, 418, 418, 418, 418, 452, 452, 452, 452, 460, 460, 460, 460, 497, 497, 497, 497, 503, 503, 503, 503, 532, 532, 532, 532, 534, 534, 534, 534, 566, 566, 566, 566, 574, 574, 574, 574, 583, 583, 583, 583, 586, 586, 586, 586, 675, 675, 675, 675, 676, 676, 676, 676, 729, 729, 729, 729, 748, 748, 748, 748, 767, 767, 767, 767, 768, 768, 768, 768, 802, 802, 802, 802, 820, 820, 820, 820, 899, 899, 899, 899, 904, 904, 904, 904, 933, 933, 933, 933, 941, 941, 941, 941, 975, 975, 975, 975, 985, 985, 985, 985, 1023, 1023, 1023, 1023, 1044, 1044, 1044, 1044, 1197, 1197, 1197, 1197, 1206, 1206, 1206, 1206, 1265, 1265, 1265, 1265, 1269, 1269, 1269, 1269, 1303, 1303, 1303, 1303, 1310, 1310, 1310, 1310, 1359, 1359, 1359, 1359, 1365, 1365, 1365, 1365, 3303, 3303, 3303, 3303, 3311, 3311, 3311, 3311, 3385, 3385, 3385, 3385, 3399, 3399, 3399, 3399, 3483, 3483, 3483, 3483, 3514, 3514, 3514, 3514, 3607, 3607, 3607, 3607, 3612, 3612, 3612, 3612], "q = (1/2, 1/2, 0)": [87, 87, 87, 87, 94, 94, 94, 94, 114, 114, 114, 114, 128, 128, 128, 128, 142, 142, 142, 142, 158, 158, 158, 158, 169, 169, 169, 169, 182, 182, 182, 182, 204, 204, 204, 204, 223, 223, 223, 223, 250, 250, 250, 250, 256, 256, 256, 256, 341, 341, 341, 341, 355, 355, 355, 355, 366, 366, 366, 366, 377, 377, 377, 377, 408, 408, 408, 408, 420, 420, 420, 420, 447, 447, 447, 447, 465, 465, 465, 465, 495, 495, 495, 495, 506, 506, 506, 506, 528, 528, 528, 528, 535, 535, 535, 535, 566, 566, 566, 566, 574, 574, 574, 574, 580, 580, 580, 580, 592, 592, 592, 592, 671, 671, 671, 671, 678, 678, 678, 678, 730, 730, 730, 730, 747, 747, 747, 747, 765, 765, 765, 765, 776, 776, 776, 776, 794, 794, 794, 794, 822, 822, 822, 822, 897, 897, 897, 897, 907, 907, 907, 907, 919, 919, 919, 919, 960, 960, 960, 960, 971, 971, 971, 971, 986, 986, 986, 986, 1023, 1023, 1023, 1023, 1040, 1040, 1040, 1040, 1196, 1196, 1196, 1196, 1208, 1208, 1208, 1208, 1255, 1255, 1255, 1255, 1288, 1288, 1288, 1288, 1293, 1293, 1293, 1293, 1314, 1314, 1314, 1314, 1355, 1355, 1355, 1355, 1368, 1368, 1368, 1368, 3300, 3300, 3300, 3300, 3312, 3312, 3312, 3312, 3383, 3383, 3383, 3383, 3402, 3402, 3402, 3402, 3482, 3482, 3482, 3482, 3516, 3516, 3516, 3516, 3606, 3606, 3606, 3606, 3614, 3614, 3614, 3614]}, "dispersion_cm-1": {"(ζ, 0, 0)": {"ζ = 0": [0, 0, 0, 71, 92, 96, 102, 106, 109, 114, 118, 120, 124, 125, 127, 138, 141, "…", 3602, 3609, 3612, 3618, 3623], "ζ = 1/4*": [38, 49, 64, 79, 87, 99, 105, 106, 112, 118, 119, 121, 122, 124, 126, "…", 3601, 3611, 3614, 3617, 3622], "ζ = 1/2": [64, 64, 79, 79, 96, 96, 108, 108, 112, 112, 116, 116, 126, 126, 133, 133, 133, 133, 138, 138, 139, 139, 163, 163, 165, 165, 184, 184, 194, 194, "…", 3542, 3542, 3599, 3599, 3599, 3599, 3614, 3614, 3618, 3618]}, "(0, ζ, 0)": {"ζ = 0": [0, 0, 0, 71, 92, 96, 101, 106, 109, 114, 119, 120, 124, 125, 127, 138, 141, "…", 3609, 3612, 3618, 3620, 3620], "ζ = 1/4*": [32, 36, 54, 78, 84, 97, 98, 105, 106, 116, 118, 122, 123, 124, 127, "…", 3608, 3610, 3616, 3620, 3620], "ζ = 1/2": [62, 62, 69, 69, 91, 91, 102, 102, 104, 104, 122, 122, 127, 127, 128, 128, 135, 135, 151, 151, 156, 156, 158, 158, 163, 163, 189, 189, 189, 189, "…", 3518, 3518, 3604, 3604, 3606, 3606, 3612, 3612, 3621, 3621]}, "(0, 0, ζ)": {"ζ = 0": [0, 0, 0, 71, 92, 96, 101, 106, 109, 114, 118, 120, 124, 125, 127, 138, 143, "…", 3604, 3609, 3612, 3618, 3620], "ζ = 1/4*": [30, 43, 56, 76, 89, 90, 91, 105, 106, 112, 119, 121, 128, 132, 134, "…", 3604, 3610, 3611, 3618, 3620], "ζ = 1/2": [57, 57, 81, 81, 87, 87, 96, 96, 111, 111, 123, 123, 125, 125, 128, 128, 137, 137, 141, 141, 154, 154, 163, 163, 179, 179, 187, 187, 192, 192, "…", 3529, 3529, 3597, 3597, 3603, 3603, 3611, 3611, 3619, 3619]}}, "density_of_states": {"bin_width_cm-1": 200, "percent_of_modes": [13, 14, 20, 11, 12, 5, 12, 0, 0, 0, 0, 0, 0, 0, 0, 0, 6, 5, 3]}, "mean_frequency_cm-1": 1019, "mean_frequency_by_element_cm-1": {"Li": 423, "H": 1738, "B": 854, "O": 489}, "debye_temperature_of_the_mean_frequency_K": 1955, "widest_gap_cm-1": 1898, "branch_groups": [{"branches": 48, "range_cm-1": [0, 269], "kinetic_energy_percent": {"O": 82}}, {"branches": 48, "range_cm-1": [329, 542], "kinetic_energy_percent": {"O": 53, "Li": 38}}, {"branches": 16, "range_cm-1": [553, 595], "kinetic_energy_percent": {"O": 69, "Li": 15, "H": 12}}, {"branches": 8, "range_cm-1": [649, 696], "kinetic_energy_percent": {"H": 82, "O": 13}}, {"branches": 16, "range_cm-1": [723, 784], "kinetic_energy_percent": {"H": 52, "O": 45}}, {"branches": 8, "range_cm-1": [791, 851], "kinetic_energy_percent": {"H": 82, "O": 15}}, {"branches": 32, "range_cm-1": [874, 1066], "kinetic_energy_percent": {"B": 46, "H": 35, "O": 19}}, {"branches": 8, "range_cm-1": [1170, 1230], "kinetic_energy_percent": {"H": 83}}, {"branches": 24, "range_cm-1": [1244, 1400], "kinetic_energy_percent": {"H": 81, "B": 11}}, {"branches": 8, "range_cm-1": [3298, 3356], "kinetic_energy_percent": {"H": 94}}, {"branches": 8, "range_cm-1": [3365, 3408], "kinetic_energy_percent": {"H": 94}}, {"branches": 4, "range_cm-1": [3478, 3488], "kinetic_energy_percent": {"H": 94}}, {"branches": 4, "range_cm-1": [3497, 3547], "kinetic_energy_percent": {"H": 94}}, {"branches": 8, "range_cm-1": [3597, 3623], "kinetic_energy_percent": {"H": 94}}], "zero_point_energy_meV_per_atom": 189.5, "vibrational_free_energy_meV_per_atom": {"50 K": 189, "100 K": 189, "200 K": 185, "298 K": 176, "600 K": 129, "1000 K": 26}, "vibrational_entropy_J_per_K_mol_atoms": {"50 K": 0.5, "100 K": 2.2, "200 K": 6.0, "298 K": 9.8, "600 K": 19.9, "1000 K": 29.5}, "isochoric_heat_capacity_J_per_K_mol_atoms": {"50 K": 1.3, "100 K": 3.6, "200 K": 7.8, "298 K": 11.3, "600 K": 17.3, "1000 K": 20.3}, "isochoric_specific_heat_at_298_K_J_per_g_K": 1.32, "mean_on_site_force_constant_N_per_m": {"Li": 81, "H": 263, "B": 542, "O": 471}, "rms_displacement_along_one_axis_at_298_K_Å": {"Li": 0.118, "H": 0.157, "B": 0.096, "O": 0.113}, "rms_displacement_along_one_axis_at_0_K_Å": {"Li": 0.083, "H": 0.129, "B": 0.057, "O": 0.064}, "rms_displacement_by_axis_at_298_K_Å": {"Li": {"a": 0.123, "b": 0.119, "c": 0.113}, "H": {"a": 0.148, "b": 0.164, "c": 0.159}, "B": {"a": 0.092, "b": 0.102, "c": 0.093}, "O": {"a": 0.107, "b": 0.12, "c": 0.112}}}, "ground_state": {"method": "r²SCAN", "program": "dft", "energy_above_hull_meV_per_atom": 0, "magnetic_order": "none"}, "notes_on_the_results": {"notes": ["The zone's boundary is listed only where a wave doubles the cell. The softest mode there has 76% of its kinetic energy on O and 13% on B, and moves the atoms mostly along b."]}, "run_times": {"this_property": ["r²SCAN single point, 272 runs: from 7 s (80 atoms, 16 k-points) to 29 s (160 atoms, 2×2×2 k-mesh) on 16 vCPUs, summing to 81 min.", "r²SCAN DFPT permittivity and Born charges with their ground state (80 atoms, 3×3×3 k-mesh, further k-points of its own for the field's response): 36 s on 16 vCPUs (AMD EPYC).", "phonopy, phonon spectrum and thermal properties from given force constants (80 atoms): 26 s on 4 vCPUs (AMD EPYC).", "phonopy, phonon density of states from given force constants (80 atoms): 7 s on 4 vCPUs (AMD EPYC).", "phonopy, phonon dispersion from given force constants (80 atoms): 3 s on 4 vCPUs (AMD EPYC).", "Together these used 22 vCPU-hours."]}}